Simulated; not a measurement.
{"formula": "Ca5Pd2In", "space_group": "I4/mcm", "property": "surface energy and work function", "of": {"face": "(1 1 0)", "termination": "half a plane of Ca4Pd2, with Pd at 1.38 Å beneath it as cut"}, "method": {"name": "r²SCAN on a slab", "program": "dft", "known_error": "In our r²SCAN tests, work functions were 0.2 eV too low on average and up to 0.7 (37 faces of 16 crystals), and five elements' mean surface energies within 21% of measurement; compounds' are untested."}, "notes": ["The surface stress is rough: in our test on one face of a metal, it went from 0.8 to 1.9 N/m with the mesh and the thickness.", "The cut leaves half of one plane on each side, and a face that ends in a whole plane can have very different values.", "The cut breaks 12.4 Ca–Ca (3.54 to 3.79 Å), 12.4 Ca–Pd (3.06 to 3.13 Å), 4.9 Ca–In (3.37 Å) and 2.5 Pd–Pd (2.77 Å) bonds per nm², for the two new faces together.", "The slab is bare and stoichiometric. A learned potential (PET-OMat) chose its cut and starting positions, from which r²SCAN relaxed it. A reconstruction may have been missed, and no other thickness was tried."], "values": {"surface_energy_J_per_m2": 0.82, "work_function_eV": 2.59, "tensile_surface_stress_averaged_over_directions_N_per_m": 0.2, "outer_atoms_move_out_from_slab_middle_A": {"Ca": -0.28, "Pd": -0.33}}, "structure": {"cell": {"a": 7.904, "c": 14.469}, "sites": [["Ca", "4c", 0, 0, 0], ["Ca", "16l", 0.1694, 0.6694, 0.1363], ["Pd", "8h", 0.3762, 0.8762, 0], ["In", "4a", 0, 0, 0.25]], "relaxed_in": "r²SCAN", "starting_structure": "a calculated one from the Alexandria database", "slab": {"atoms": 32, "thickness_A": 11.2, "surface_cell": {"a": 9.14, "b": 9.14, "gamma": 104.6}}}, "ground_state": {"method": "r²SCAN", "program": "dft", "energy_above_hull_meV_per_atom": 0, "magnetic_order": "none"}, "notes_on_the_results": {"notes": ["Another cut of this face gives 0.84 J/m², as the mean of its two sides.", "Another cut of this face gives 0.82 J/m², as the mean of its two sides."]}, "run_times": {"this_property": ["The learned potential PET-OMat, first guess at the structure, which DFT may not use (16 atoms): 10 s on 4 vCPUs (AMD EPYC).", "The learned potential PET-OMat, screening and relaxations of candidate slabs, 3 runs (at most 112 atoms): from 71 s (1 face) to 3.7 min (13 faces) on 16 vCPUs (AMD EPYC), summing to 6.1 min.", "r²SCAN relaxation in a fixed cell, 7 runs (cell with vacuum): from 36 s (32 atoms, 16 k-points, 5 steps) to 1.7 min (64 atoms, 12 k-points, 4 steps) on 16 vCPUs, summing to 6.9 min.", "r²SCAN single point, 11 runs: from 32 s (32 atoms, 49 k-points, cell with vacuum) to 2.5 min (32 atoms, 240 k-points) on 16 vCPUs, summing to 13 min.", "Together these used 6.9 vCPU-hours.", "These runs were for 7 cuts of its faces together."]}}